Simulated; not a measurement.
{"formula": "InAl3P4", "space_group": "P-43m", "property": "surface energy and band edges", "of": {"face": "(1 0 0)", "termination": "half a plane of InAl, with 2 P at 1.46 Å beneath it as cut"}, "method": {"name": "r²SCAN on a slab, with HSE06 for the band edges that are marked so", "program": "dft", "known_error": "In our tests on ten faces, ionisation energies were on average 0.4 eV off in HSE06 and 0.8 in r²SCAN, and up to 1.1 and 1.7 too low (MgO), and seven faces' affinities 0.3 and 0.4 eV off on average, and up to 0.9 and 1.2; the surface energy is untested."}, "notes": ["The band edges are the crystal's own, and leave out the face's states in the gap.", "The cut leaves half of one plane on each side, and a face that ends in a whole plane can have very different values.", "The cut breaks 6.4 Al–P (2.38 Å) and 6.4 In–P (2.52 Å) bonds per nm², for the two new faces together.", "The slab is bare and stoichiometric. A learned potential (PET-OMat) chose its cut and starting positions, from which r²SCAN relaxed it, with its middle held. A reconstruction may have been missed.", "The remaining notes are on the crystal's structure and ground state.", "The gap in r²SCAN is typically 20 to 30% too narrow, by our tests."], "caution": "Some of these results are doubtful; see the notes after them.", "structure": {"cell": {"a": 5.58}, "sites": [["In", "1a", 0, 0, 0], ["Al", "3c", 0, 0.5, 0.5], ["P", "4e", 0.261, 0.261, 0.261]], "relaxed_in": "r²SCAN", "starting_structure": "an ordered model of a disordered alloy, made by putting other elements into a structure from the Materials Project or the Crystallography Open Database and relaxing it with the learned potential PET-OMat", "slab": {"atoms": 64, "thickness_A": 22.3, "surface_cell": {"a": 5.58, "b": 11.16, "gamma": 90.0}}}, "values": {"surface_energy_J_per_m2": 1.3, "ionisation_energy_eV": 5.76, "electron_affinity_eV": 3.71, "ionisation_energy_hse06_eV": 5.95, "electron_affinity_hse06_eV": 3.55, "gap_at_face_eV": 1.81, "filled_surface_states_above_valence_top_eV": 0.25, "tensile_surface_stress_averaged_over_directions_N_per_m": 1.1, "outer_atoms_move_out_from_slab_middle_A": {"In": 0.99, "Al": -2.06}}, "ground_state": {"method": "r²SCAN", "program": "dft", "energy_above_hull_meV_per_atom": 12, "magnetic_order": "none"}, "notes_on_the_results": {"notes": ["Relaxing forms new P–P bonds of 2.29 Å.", "It moves In atoms by up to 4.0 Å, so the values are of a face that has rearranged, and may no longer end as it was cut.", "Another cut of this face gives 1.29 J/m², as the mean of its two sides."]}, "run_times": {"this_property": ["The learned potential PET-OMat, first guess at the structure, which DFT may not use (8 atoms): 8 s on 4 vCPUs (Intel Xeon).", "The learned potential PET-OMat, screening and relaxations of candidate slabs, 3 runs (at most 128 atoms): from 55 s (1 face) to 3.7 min (9 faces) on 16 vCPUs, summing to 5.7 min.", "r²SCAN single point, 10 runs (cell with vacuum): from 12 s (40 atoms, 12 k-points) to 2.6 min (64 atoms, 50 k-points) on 16 vCPUs (AMD EPYC), summing to 5.9 min.", "r²SCAN single point, 13 runs: from 5 s (8 atoms, 80 k-points) to 53 s (8 atoms, 1,300 k-points) on 4 vCPUs (AMD EPYC), summing to 4.5 min.", "r²SCAN relaxation in a fixed cell, 8 runs (cell with vacuum): from 12 s (24 atoms, 9 k-points, 6 steps) to 75 s (48 atoms, 6 k-points, 20 steps) on 16 vCPUs (AMD EPYC), summing to 3.8 min.", "r²SCAN single point with band energies, 4 runs (cell with vacuum): from 22 s (32 atoms, 16 k-points, bands at 24 k-points) to 69 s (64 atoms, 8 k-points, bands at 22 k-points) on 16 vCPUs (AMD EPYC), summing to 3.1 min.", "r²SCAN single point with band energies (8 atoms, 54 k-points, bands at 1 k-point): 6 s on 4 vCPUs (AMD EPYC).", "HSE06 single point (8 atoms, 54 k-points): 7 s on 16 vCPUs (AMD EPYC).", "HSE06 single point, 4 runs (cell with vacuum): from 99 s (24 atoms, 6 k-points) to 9.0 min (48 atoms, 6 k-points) on 16 vCPUs (AMD EPYC), summing to 15 min.", "Together these used 9.2 vCPU-hours.", "These runs were for 4 cuts of its faces together."]}}